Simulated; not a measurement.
{"formula": "Ba2Ca3Al5Sn", "space_group": "P-6m2", "property": "optical response and colour of a metal", "method": {"name": "r²SCAN", "program": "dft", "known_error": "In our tests on 21 metals, its reflectance near 633 nm missed the measured one by 4 percentage points in the median, but by 19 to 28 in copper, TiN and AuAl₂, and in an earlier test by 38 in VN."}, "notes": ["The spectrum is that of independent particles, without local fields or spin–orbit coupling. The free electrons' damping isn't calculated, but taken as 0.1 eV. The transitions between bands are smeared by 0.1 eV, and their lifetimes, which would smooth peaks and dips, are left out.", "A reflectance is a flat surface's at normal incidence, and the colour is that of its mirror reflection in daylight. They and ε are means over polarisations. The film is free-standing and has that mean ε, and the sunlight is AM1.5G. The sphere is far smaller than the wavelength, and a value for a range is a mean over photon energy.", "The lowest plasmon is taken as the first energy at which ε₁ rises through zero with an ε₂ under 2, or under 5 if that zero is sharp. The strongest peak of energy loss can lie far higher. Over 8 eV ε₁ often grazes zero, so the plasmon can be many eV wide, and another zero could have counted. Its energy hasn't been tested against measurement."], "structure": {"cell": {"a": 5.752, "c": 10.769}, "sites": [["Ba", "2g", 0, 0, 0.1928], ["Ca", "1c", "1/3", "2/3", 0], ["Ca", "2i", "2/3", "1/3", 0.3364], ["Al", "2h", "1/3", "2/3", 0.3086], ["Al", "3k", 0.1604, 0.8396, 0.5], ["Sn", "1e", "2/3", "1/3", 0]], "relaxed_in": "r²SCAN", "starting_structure": "a calculated one from the Open Quantum Materials Database"}, "values": {"unscreened_plasma_energy_of_free_electrons_eV": 2.15, "least_unscreened_plasma_energy_over_polarisations_eV": 1.51, "polarisation_of_plasmon_and_onset": "across c", "lowest_plasmon_eV": 10.99, "interband_onset_eV": null, "reflectance_percent": {"450 nm": 50, "550 nm": 55, "633 nm": 52, "650 nm": 53}, "permittivity_at_633_nm": {"ε1": 0.06, "ε2": 18}, "interband_ε2": {"0.5 eV": 19, "0.75 eV": 34, "1 eV": 41, "1.25 eV": 32, "1.5 eV": 26, "2 eV": 18, "3 eV": 12, "5 eV": 4.9}, "colour_CIELAB": {"L*": 78, "a*": -3, "b*": 3, "C*": 4}, "sunlight_absorbed_by_an_opaque_piece_percent": 44, "daylight_through_a_10_nm_film_percent": 24, "width_of_hyperbolic_range_eV": 0.0, "absorption_of_a_small_sphere_in_water_um2_per_um3": {"400 to 700 nm": 18, "700 to 1350 nm": 5.0}, "mean_interband_ε2_from_800_to_2500_nm": 32}, "ground_state": {"method": "r²SCAN", "program": "dft", "energy_above_hull_meV_per_atom": 25, "magnetic_order": "none"}, "notes_on_the_results": {"notes": ["The free electrons' plasma energy is 2.15 eV (2.4 across c and 1.5 along c). The plasmon is given for light polarised across c, where the crystal conducts best. That polarisation's ε₁ first rises through zero at 0.35 eV, but with an ε₂ of 24 that is too damped to count as a plasmon. The lowest zero that is sharp, or has little loss, is the plasmon at 10.99 eV.", "Up to 8 eV, the mean ε₂ of the transitions between bands has a local peak of 41 at 1.0 eV. For light polarised across c, the ε₂ of the transitions between bands is already over 1 at 0.3 eV, the lowest energy that is looked at, so no onset is given. A clear window, in which it stays under 1 just above the plasmon, is looked for only where the plasmon lies under 5 eV.", "At 633 nm, by axis, ε is −0.62 + 17i across c and 1.4 + 21i along c.", "The absorption of a small sphere of it in water has no strong, clear peak between 0.5 and 5 eV, but rises to 109 μm² per μm³ by 5 eV. The sphere's plasmon needs ε₁ near −3.5 and a small ε₂.", "From 1.12 eV to 1.52 eV, ε₁ is negative for one polarisation and positive for another, and that is the widest of several such stretches. But to count as hyperbolic it has to be larger in size than ε₂ in both, and no such range is 0.05 eV wide. Within that stretch it comes nearest at 1.28 eV, where ε is −4.9 + 28i across c and 16 + 35i along c."]}, "run_times": {"this_property": ["r²SCAN single point with independent-particle optics (11 atoms, 256 k-points, 149 bands, k·p interpolation between the k-points): 2.0 min on 4 vCPUs (AMD EPYC)."]}}